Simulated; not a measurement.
{"title": "Li dissolved in ZrC", "series": ["Guests in ZrC, between the sites", "Guests in ZrC, on the Zr site", "Li in conducting carbides, between the sites", "Li in conducting carbides, on a metal's site"], "method": "Plane-wave PAW DFT in our DFT code, in a neutral periodic cell of the ideal crystal, of fixed size, at 0 K, with no zero-point energy or spin–orbit coupling. The learned potentials PET-MAD-S 1.6 and PET-OMat-S 1.0 proposed starting structures, and give none of the values. r²SCAN relaxed them with quicker settings: a 2×2×2 k-mesh, a smearing of 0.2 eV, coarser grids, larger cores for a host's late metals, and plane waves that fade out around 390 eV. r²SCAN's energies are single points at those structures, on a 5×5×5 mesh (interpolated from a coarser one) with that cutoff at 390 eV and a search for lower electronic and magnetic states, and are extrapolated from a smearing of 0.1 eV to none. PBEsol, RPBE and optB86b-vdW gave single points on the coarse mesh, with spin only where r²SCAN has moments and with those structures stretched to each one's own lattice, and take r²SCAN's correction for the mesh.", "definitions": "A solution energy is that of putting one guest atom in the crystal, and is positive where that costs energy. The guest comes from body-centred cubic Li. A removed host atom goes to a reservoir at either of two limits. Each is where the host meets that pure element (hexagonal close-packed Zr; diamond) or, if that comes first, where the other element's vacancies cost nothing. Each method has its own limits, which are named as in r²SCAN. These are outer bounds, which ignore antisites, the host's other compounds and any that the guest would form. A relaxation volume is by how much the defect would swell a free crystal, from the cell's pressure. The strain energy is roughly what that swelling would take off the solution energy, and hasn't been taken off. A route's highest saddle includes the making of any vacancy, and so is its activation energy in equilibrium, along its easiest direction. Routes and sites that aren't listed aren't compared, and may be lower.", "known_errors": "These solution energies haven't been checked against measurements. Interstitials' barriers in compounds haven't been checked against measurements. In compounds, activation energies were on average 51% off the measured ones, and 9 of 10 were too high. That misses our mark for the values. In tests, a final mesh 1.6 times as dense moved 9 solution energies by 0.03 eV on average (0.9% of their size, and 0.06 eV at most). Cells of twice the size moved 15 solution energies by 0.05 eV on average (1.4% of their size, and 0.19 eV at most). VASP in our DFT code's place moved 9 solution energies by 0.01 eV on average (0.3% of their size, and 0.03 eV at most).", "doubts": ["Some of these results are doubtful; see the notes after them."], "host": {"name": "ZrC", "structure": "rock salt", "space_group": "Fm-3m (225)", "r²SCAN lattice constants, Å": [4.712, 4.712, 4.712], "r²SCAN bulk modulus, GPa": 230, "supercell": "128 sites, at least 13.33 Å from their images", "formation energy, eV per atom": {"r²SCAN": -1.06, "PBEsol": -0.93, "RPBE": -0.92, "optB86b-vdW": -0.99}, "r²SCAN mean Bader charges, e": {"Zr": 2.0, "C": -2.0}, "r²SCAN chemical potentials, in eV from the pure elements'": {"Zr-rich (where C vacancies cost nothing)": {"Zr": -0.98, "C": -1.14}, "C-rich": {"Zr": -2.13, "C": 0.0}}}, "sites": {"on the Zr site": {"solution energy, eV": {"against pure Zr": {"r²SCAN": 6.3, "PBEsol": 6.31, "RPBE": 5.84, "optB86b-vdW": 6.13}, "Zr-rich (where C vacancies cost nothing)": {"r²SCAN": 5.32, "PBEsol": 5.41, "RPBE": 4.87, "optB86b-vdW": 5.34}, "C-rich": {"r²SCAN": 4.18, "PBEsol": 4.44, "RPBE": 4.0, "optB86b-vdW": 4.15}}, "agreement": "r²SCAN, PBEsol, RPBE and optB86b-vdW put its value against pure Zr from 5.84 to 6.31 eV, a spread of 7% of r²SCAN's value.", "in r²SCAN": {"guest's nearest atoms' distances, Å": {"C": [2.45, 2.45, 2.45, 2.45, 2.45, 2.45]}, "guest's Bader charge, e": 0.88, "guest's Bader volume, Å³": 3.3, "guest's moment, μB": 0.0, "relaxation volume, Å³": -0.7, "those distances in the perfect crystal, Å": {"C": [2.36, 2.36, 2.36, 2.36, 2.36, 2.36]}, "guest's distance from the site, Å": 0.0, "largest move of a host atom, Å": 0.09, "strain energy of the fixed cell, eV": 0.0, "atoms around the guest (x y z from it, Å)": "C -2.45 0.00 0.00; C 0.00 -2.45 0.00; C 0.00 0.00 2.45; C 0.00 0.00 -2.45; C 0.00 2.45 0.00; C 2.45 0.00 0.00; Zr -2.33 0.00 2.33; Zr 0.00 -2.33 2.33; Zr -2.33 2.33 0.00; Zr -2.33 0.00 -2.33; Zr -2.33 -2.33 0.00; Zr 0.00 -2.33 -2.33; Zr 2.33 -2.33 0.00; Zr 0.00 2.33 -2.33; Zr 2.33 0.00 -2.33; Zr 0.00 2.33 2.33; Zr 2.33 0.00 2.33; Zr 2.33 2.33 0.00"}}, "added, as an interstitial": {"solution energy, eV": {"r²SCAN": 3.13, "PBEsol": 3.22, "RPBE": 3.26, "optB86b-vdW": 3.2}, "agreement": "r²SCAN, PBEsol, RPBE and optB86b-vdW put it from 3.13 to 3.26 eV, a spread of 4% of r²SCAN's value.", "in r²SCAN": {"form": "The guest lies off the sites, 2.04 Å from the nearest.", "guest's nearest atoms' distances, Å": {"C": [2.03, 2.03, 2.03, 2.03], "Zr": [2.22, 2.22, 2.22, 2.22]}, "guest's Bader charge, e": 0.78, "guest's Bader volume, Å³": 2.2, "guest's moment, μB": 0.0, "relaxation volume, Å³": 7.9, "atoms around the guest (x y z from it, Å)": "C -1.17 1.17 1.17; C 1.17 1.17 -1.17; C 1.17 -1.17 1.17; C -1.17 -1.17 -1.17; Zr 1.28 1.28 1.28; Zr -1.28 1.28 -1.28; Zr -1.28 -1.28 1.28; Zr 1.28 -1.28 -1.28", "strain energy of the fixed cell, eV": 0.03}}}, "compared": {"Zr-rich (where C vacancies cost nothing)": {"lowest of these sites": {"r²SCAN": "interstitial", "PBEsol": "interstitial", "RPBE": "interstitial", "optB86b-vdW": "interstitial"}, "each route's highest saddle over the guest on its lowest site, eV": {"as an interstitial": {"r²SCAN": 1.45, "PBEsol": 1.46, "RPBE": 1.36, "optB86b-vdW": 1.45}, "by Zr vacancies": {"r²SCAN": 11.36, "PBEsol": 11.61, "RPBE": 9.89, "optB86b-vdW": 11.72}}, "lowest of these routes": {"r²SCAN": "as an interstitial", "PBEsol": "as an interstitial", "RPBE": "as an interstitial", "optB86b-vdW": "as an interstitial"}}, "C-rich": {"lowest of these sites": {"r²SCAN": "interstitial", "PBEsol": "interstitial", "RPBE": "interstitial", "optB86b-vdW": "interstitial"}, "each route's highest saddle over the guest on its lowest site, eV": {"as an interstitial": {"r²SCAN": 1.45, "PBEsol": 1.46, "RPBE": 1.36, "optB86b-vdW": 1.45}, "by Zr vacancies": {"r²SCAN": 9.07, "PBEsol": 9.67, "RPBE": 8.14, "optB86b-vdW": 9.35}}, "lowest of these routes": {"r²SCAN": "as an interstitial", "PBEsol": "as an interstitial", "RPBE": "as an interstitial", "optB86b-vdW": "as an interstitial"}}}, "notes_on_the_results": {"doubts": ["The route by Zr vacancies has doubts, which its own record lists."]}, "run_times": ["r²SCAN relaxation of the perfect supercell, in our DFT code (128 atoms): 56 s on 16 vCPUs (AMD EPYC).", "r²SCAN single points at the full cutoff, on the fine mesh with a search for lower electronic states, and on the coarse mesh, in our DFT code (128 atoms): 667 s on 16 vCPUs (AMD EPYC).", "single points in PBEsol, RPBE, optB86b-vdW, in our DFT code (128 atoms): 83 s on 8 vCPUs (AMD EPYC).", "relaxations of a reference crystal or molecule in each functional, in our DFT code, 8 runs (2 to 8 atoms): 4 to 13 s each on 8 vCPUs (AMD EPYC).", "a search for single sites' forms with the learned potential PET-OMat-S 1.0, which only proposes structures (128 atoms): 114 s on 4 vCPUs (AMD EPYC).", "r²SCAN relaxations of one site, in our DFT code (128 atoms): 84 s on 8 vCPUs (AMD EPYC 9755).", "r²SCAN single points at the full cutoff, on the fine mesh with a search for lower electronic states, and on the coarse mesh, in our DFT code, 3 runs (128 to 129 atoms): 28 to 38 s each on one H100.", "single points in PBEsol, RPBE, optB86b-vdW, in our DFT code, 2 runs (128 to 129 atoms): 12 to 13 s each on one H100.", "a search for forms and paths with the learned potential PET-OMat-S 1.0, which only proposes structures (129 atoms): 193 s on 8 vCPUs (Intel Xeon).", "a stretch of the search for the lowest path, which is many r²SCAN relaxations and elastic bands, in our DFT code (129 atoms): 54 s on one H100."]}